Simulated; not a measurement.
{"formula": "Th2O(PO4)2", "space_group": "Cmce", "property": "surface energy and band edges", "of": {"face": "(1 0 0)", "termination": "2 O, with Th2O5P2 at 1.21 Å beneath it as cut"}, "method": {"name": "r²SCAN on a slab, with HSE06 for the band edges that are marked so", "program": "dft", "known_error": "In our tests on ten faces, ionisation energies were on average 0.4 eV off in HSE06 and 0.8 in r²SCAN, and up to 1.1 and 1.7 too low (MgO), and seven faces' affinities 0.3 and 0.4 eV off on average, and up to 0.9 and 1.2; the surface energy is untested."}, "notes": ["The band edges are the crystal's own, and leave out the face's states in the gap.", "The cut breaks 6.7 Th–O (2.42 Å) bonds per nm², for the two new faces together.", "The slab is bare and stoichiometric. A learned potential (PET-OMat) chose its cut and starting positions, from which r²SCAN relaxed it, with its middle held. A reconstruction may have been missed.", "The values leave out spin–orbit coupling.", "The remaining notes are on the crystal's structure and ground state.", "The gap in r²SCAN is typically 20 to 30% too narrow, by our tests."], "structure": {"cell": {"a": 7.219, "b": 9.266, "c": 12.915}, "sites": [["Th", "8f", 0, 0.2072, 0.0725], ["P", "8f", 0, 0.1104, 0.3595], ["O", "4a", 0, 0, 0], ["O", "8f", 0, 0.0519, 0.6236], ["O", "8f", 0, 0.1462, 0.2448], ["O", "16g", 0.167, 0.1822, 0.416]], "relaxed_in": "r²SCAN", "starting_structure": "a calculated one from the Materials Project", "slab": {"atoms": 130, "thickness_A": 18.0, "surface_cell": {"a": 9.27, "b": 12.92, "gamma": 90.0}}}, "values": {"surface_energy_J_per_m2": 0.56, "ionisation_energy_eV": 7.45, "electron_affinity_eV": 1.69, "ionisation_energy_hse06_eV": 8.27, "electron_affinity_hse06_eV": 1.32, "gap_at_face_eV": 5.24, "filled_surface_states_above_valence_top_eV": 0.32, "empty_surface_states_below_conduction_bottom_eV": 0.19, "tensile_surface_stress_averaged_over_directions_N_per_m": 1.7, "outer_atoms_move_out_from_slab_middle_A": {"O": -0.08}}, "ground_state": {"method": "r²SCAN", "program": "dft", "energy_above_hull_meV_per_atom": 9, "magnetic_order": "none"}, "run_times": {"this_property": ["The learned potential PET-OMat, first guess at the structure, which DFT may not use (26 atoms): 19 s on 4 vCPUs (AMD EPYC).", "The learned potential PET-OMat, screening and relaxations of candidate slabs, 4 runs: from 2.8 min (at most 128 atoms, 1 face) to 13 min (at most 128 atoms, 12 faces) on 16 vCPUs, summing to 26 min.", "r²SCAN relaxation in a fixed cell, 6 runs (cell with vacuum): from 34 s (26 atoms, 9 k-points, 7 steps) to 3.0 min (130 atoms, 4 k-points, 8 steps) on 16 vCPUs (Intel Xeon), summing to 8.0 min.", "r²SCAN single point, 6 runs (cell with vacuum): from 31 s (78 atoms, 2 k-points) to 2.6 min (130 atoms, 9 k-points) on 16 vCPUs (Intel Xeon), summing to 7.0 min.", "r²SCAN single point, 6 runs: from 21 s (26 atoms, 32 k-points) to 53 s (78 atoms, 2 k-points, cell with vacuum) on 4 vCPUs (Intel Xeon), summing to 3.5 min.", "r²SCAN single point with band energies, 3 runs (cell with vacuum): from 82 s (52 atoms, 16 k-points, bands at 24 k-points) to 3.2 min (130 atoms, 9 k-points, bands at 10 k-points) on 16 vCPUs (Intel Xeon), summing to 7.8 min.", "r²SCAN single point with band energies, 2 runs (26 atoms, bands at 1 k-point): 14 s (16 k-points) and 15 s (18 k-points) on 4 vCPUs (Intel Xeon).", "HSE06 single point (26 atoms, 16 k-points): 24 s on 16 vCPUs (AMD EPYC).", "HSE06 single point, 3 runs (cell with vacuum): from 57 s (26 atoms, 9 k-points) to 2.5 min (78 atoms, 2 k-points) on 16 vCPUs, summing to 4.7 min.", "Together these used 15 vCPU-hours.", "These runs were for 3 cuts of its faces together."]}}